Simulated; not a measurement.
{"property": "binding energies and charge levels of a defect pair", "host": "β-Ga₂O₃", "formula": "Ga2O3", "space_group": "C2/m", "defect": "Al on a site of Ga next to F on a site of O", "symbol": "Al_Ga–F_O", "method": "The defects' values and the gaps are calculated by DFT, and not measured. The main ones are the hybrid HSE06's, with PBE0's and r²SCAN's beside them where those were obtained. The program is the DFT code, a plane-wave PAW code, at 420 eV, with one mean-value k-point in each supercell. In every functional the cell is held at r²SCAN's lattice, and the host's sites and the distances between them are r²SCAN's. At each charge r²SCAN relaxed many starts in the small cell (sites, bonds made or broken, spins and random moves), and the best of those in the main cell. HSE06 then relaxed the best few at the charges that might be stable, with further starts where a carrier might settle on one atom. PBE0, whose gap is wider, relaxed HSE06's lowest states again. Charged cells have Kumagai and Oba's correction (Phys. Rev. B 89, 195205), by our own code, with the static permittivity. Band edges are the perfect crystal's in the same functional, a hybrid's from a coarse mesh plus r²SCAN's change to a fine one, and they aren't shifted to the measured gap. As a check of the size, r²SCAN's lowest structures were relaxed again in the large cell. There is no spin–orbit coupling, dispersion term or vibrational energy. Each run's spin is collinear and fixed. Open shells with no net spin were tried only on dangling bonds in a covalent crystal, or where some moments had turned over by themselves. Holes on separate anions were mostly tried only with parallel spins, so their net spin is undecided.", "known_error": "Against 60 measured levels of pairs, most of them in Si and none a deep one in an oxide, this method's HSE06 missed by 0.09 eV on average and by at most 0.42, so close levels or spins may be in the wrong order, and 14 of the 60 came out metastable or at or beyond a band's edge. Against 18 measured binding energies HSE06 missed by 0.21 eV on average and by at most 0.74, nearly always binding too strongly. Other functionals' values weren't checked against measurements. Levels in wide-gap oxides and nitrides are probably less sure, since they move with the share of exact exchange. The large cell moved about 95% of r²SCAN's levels and bindings by 0.09 eV or less, though it tends to move a layered host's further. Searching 61 defects again, with three times the random moves, found a lower state in HSE06 for 5 of them, by 0.2 to 0.5 eV, and at 7 of 183 stable charges.", "definitions": "The two parts are nearest neighbours of their kinds of site, and an interstitial lies beside its partner or on an atom beside it. A binding energy is the separate parts' energy less the pair's, so it's positive where they attract. At a fixed charge the parts share it in the cheapest way that their counted states allow, which may leave a hole (h⁺) or an electron (e⁻) to the crystal. At a given Fermi level each has its own stable charge, and electrons come and go at that level. A neutral defect is the lowest of its neutral state and its charged ones with their carriers given to the crystal, at the band's edge or self-trapped. Each charge has the lowest sites, shape and spin that were found for it, so a level may join states on unlike sites. Levels are thermodynamic. Stable charges, structures and unlabelled values are HSE06's. A level at or just beyond an edge is of a localised state, and may lie inside the real gap, above all where HSE06's is too narrow. Another functional's values are for the same charges, from its own valence band, and may lie outside its own gap. They're left out where no such state was obtained in it, or its lowest isn't counted. A state isn't counted if a carrier has over 30% of its weight spread on the far half of the atoms, so shallow, hydrogen-like levels are missing, and such a donor or acceptor shows as charged across the gap. Nor is one in which the host breaks down at an extreme charge, by joining its anions with more holes than the parts bring or by further atoms leaving their sites, though most that have a milder charge's shape do count, as do most pairs with v_O at +2. Such states weren't searched in full. A state's energy is its cell's less the perfect cell's, with its electrons exchanged at the valence band's top and no reservoir for its atoms. Its nearest atoms are in Å from its middle. An atom's moment is the spin in its share of the cell, which can be a neighbour's dangling bond's. A small v is a vacancy.", "band_gap_eV": {"HSE06": 4.18, "PBE0": 4.9, "r2SCAN": 3.03}, "binding_energies": {"at_fixed_charge": [{"reaction": "Al_Ga(0) + F_O(+1) → Al_Ga–F_O(+1)", "binding_eV": {"HSE06": 0.0, "PBE0": 0.0, "r2SCAN": 0.0, "r2SCAN_in_the_large_cell": -0.01}}], "by_fermi_level_in_HSE06": [{"fermi_level": "the host's own trapped hole's", "reaction": "Al_Ga(0) + F_O(+1) → Al_Ga–F_O(+1)", "binding_eV": {"HSE06": 0.0}}, {"fermi_level": "mid-gap", "reaction": "Al_Ga(0) + F_O(+1) → Al_Ga–F_O(+1)", "binding_eV": {"HSE06": 0.0}}, {"fermi_level": "the conduction band's bottom", "reaction": "Al_Ga(0) + F_O(+1) → Al_Ga–F_O(+1)", "binding_eV": {"HSE06": 0.0}}], "between_neutral_defects_in_HSE06": {"binding_eV": {"HSE06": 0.0}, "with_their_carriers_in_the_crystal": ["Al_Ga–F_O(+1)", "F_O(+1)"]}, "further_apart_in_r2SCAN": {"charge": 1, "about": "Some pairings beyond nearest neighbours, on the nearest pair's kinds of site, each relaxed once at its spin, with no search. A negative energy means that it's bound more strongly.", "pairings": [{"sites_apart_Å": 3.53, "energy_above_the_nearest_pair_eV": {"r2SCAN": 0.01}}, {"sites_apart_Å": 3.65, "energy_above_the_nearest_pair_eV": {"r2SCAN": -0.02}}, {"sites_apart_Å": 4.4, "energy_above_the_nearest_pair_eV": {"r2SCAN": -0.02}}]}}, "stable_charges_in_HSE06": [1], "charge_transition_levels": [], "parts_alone": {"Al_Ga": {"stable_charges_in_HSE06": [0], "charge_transition_levels": []}, "F_O": {"stable_charges_in_HSE06": [1], "charge_transition_levels": []}}, "states": [{"method": "HSE06", "charge": 1, "stable_for_fermi_levels_eV": [0.0, 4.18], "net_spin_μB": 0, "structure": "One Al lies on a 6-fold site of Ga, with 5 O at 1.86 to 1.99 Å and 1 F at 2.03 Å. One F lies on a 3-fold site of O, with 2 Ga at 1.95 to 2.27 Å and 1 Al at 2.03 Å. Those two atoms are 2.03 Å apart.", "energy_eV": {"HSE06": 2998.517}, "of_which_Kumagai_Oba_correction_eV": 0.104, "nearest_atoms": ["Al -0.17 -0.74 0.67", "F 0.17 0.74 -0.67", "O -1.98 -0.64 0.24", "O 0.17 -2.11 -0.55", "O -0.32 -2.12 1.98", "O 1.67 -0.62 1.19", "Ga -0.32 0.86 -2.55", "O -0.33 0.84 1.88", "Ga -0.19 2.50 0.72"], "next_state_found": {"method": "HSE06", "higher_by_eV": {"HSE06": 0.18}, "net_spin_μB": 0, "structure": "One Al lies on a 4-fold site of Ga, with 3 O at 1.73 to 1.74 Å and 1 F at 1.78 Å. One F lies on a 4-fold site of O, with 1 Al at 1.78 Å, 3 Ga at 2.25 to 2.42 Å and 7 O at 2.72 to 2.81 Å. Those two atoms are 1.78 Å apart."}}, {"method": "HSE06", "charge": -1, "stable_for_fermi_levels_eV": null, "net_spin_μB": 0, "structure": "One Al lies 0.32 Å from a 6-fold site of Ga, with 1 F at 1.69 Å and 5 O at 1.80 to 2.13 Å. One F lies 0.64 Å from a 3-fold site of O, with 1 Al at 1.69 Å, 2 Ga at 2.21 to 2.23 Å and 5 O at 2.46 to 2.64 Å. Those two atoms are 1.69 Å apart. Of the host's other atoms, these have drawn together: Ga–Ga from 3.04 to 2.43 Å.", "energy_eV": {"HSE06": 3007.854}, "of_which_Kumagai_Oba_correction_eV": 0.179}], "search": {"charges_tried": [-1, 0, 1], "r2SCAN_relaxations_in_the_small_cell": 184, "r2SCAN_relaxations_in_the_main_cell": 14, "HSE06_relaxations": 5}, "host_crystal": {"lattice": "relaxed in r²SCAN", "primitive_cell_Å": ["0.0000 3.0389 0.0000", "-1.3883 0.0000 5.6397", "6.1273 -1.5195 0.0024"], "atoms_Å": ["Ga 0.7000 0.0000 1.6630", "Ga 4.0390 1.5195 3.9792", "Ga 3.9246 0.0000 1.0480", "Ga 0.8144 1.5195 4.5941", "O 1.1667 0.0000 3.4363", "O 3.5723 1.5195 2.2059", "O 2.0360 0.0000 0.3591", "O 2.7030 1.5195 5.2830", "O 5.0319 0.0000 4.2674", "O -0.2929 1.5195 1.3748"], "static_permittivity_in_r2SCAN_xx_yy_zz": [10.2, 10.4, 12.2], "supercells": {"small": {"atoms": 80, "nearest_image_Å": 9.5}, "main": {"atoms": 170, "nearest_image_Å": 12.6, "matrix": [[-2, -2, -1], [-4, 1, 0], [1, -1, -2]], "k_point": [0.23, -0.188, -0.083]}, "large": {"atoms": 340, "nearest_image_Å": 16.3}}}, "notes_on_the_results": {"notes_with_values_in_HSE06_unless_they_name_another_method": ["In HSE06 the host traps a hole by itself, 0.24 eV from the band's edge, so a further one that a defect holds no more than 0.05 eV deeper isn't counted."]}, "run_times": ["search of many r²SCAN relaxations, four at a time, in the small cell, 6 runs (80 atoms): 776 to 1,075 s each on 16 vCPUs (AMD EPYC).", "r²SCAN relaxation, in the main cell, 18 runs: 52 to 263 s each on 8 vCPUs (AMD EPYC, Intel Xeon).", "HSE06 band edges, in the primitive cell (10 atoms): 16 s on 32 vCPUs (AMD EPYC).", "r²SCAN band edges, in the primitive cell, 2 runs (10 atoms): 4 to 44 s each on 32 vCPUs (AMD EPYC).", "HSE06 relaxation, in the main cell, 6 runs: 7 to 8 s each on one H100.", "r²SCAN relaxation, in the large cell: 58 s on 32 vCPUs (AMD EPYC).", "r²SCAN relaxation, in the large cell: 7 s on one H100.", "PBE0 relaxation, in the main cell, 2 runs: 6 to 7 s each on one H100.", "PBE0 band edges, in the primitive cell (10 atoms): 13 s on 32 vCPUs (AMD EPYC)."]}